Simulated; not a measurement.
{"formula": "C16H20CoMo6N6O22", "space_group": "P-1", "property": "orbital make-up of the electronic states", "method": {"name": "r²SCAN+rVV10, with Löwdin's projections of the states", "program": "our DFT code", "known_error": "In our tests on 61 crystals, our DFT code and VASP agreed within 0.05 eV on a centre and 1 point on a share nine times in ten, but another choice of orbitals often changes a share by 10 to 60% of itself, and typically moves a centre by 0.1 eV, or by 0.3 for an early metal's d and 0.7 for a metal's p."}, "notes": ["Our DFT code projects the states on free atoms' orbitals, made orthogonal by Löwdin's method, and our own script averages over energy, so counts and shares are approximate.", "A shell's centre is the mean energy of the middle 80% of its filled states, over all its element's atoms, and its marks are the means around their 10% and 90% points. Its count includes its share of the bonds, so a formally empty shell has one too.", "Energies are from the valence-band top, and states are counted down to −12 eV. A shell may have gaps between its marks, so its centre is a mean and needn't be a level. Weight in a distant band can pull a mark far out, and the centre too.", "The shares of the highest filled and the lowest empty state are means over any states that are degenerate with them. Those within 0.3 eV can differ, since a flatter band nearby can outweigh that state.", "The rest of the states lies in shells that aren't named, such as most elements' outer s, or in no orbital, as between the atoms. Most metals' empty p shells aren't projected on, so their neighbours' counts and shares take in part of that weight.", "The remaining notes are on the crystal's structure and ground state.", "Without a U, the gap in r²SCAN+rVV10 of a compound with moments on an open d shell can be several times too narrow.", "r²SCAN+rVV10 can choose the wrong magnetic order, or give one to a crystal that really has none."], "caution": "Some of these results are doubtful; see the notes after them.", "structure": {"cell": {"a": 7.59, "b": 9.994, "c": 10.152, "alpha": 106.77, "beta": 92.26, "gamma": 99.19}, "sites": [["Co", "1a", 0, 0, 0], ["Mo", "2i", -0.004, 0.0954, 0.3803], ["Mo", "2i", 0.3043, 0.1949, 0.6433], ["Mo", "2i", 0.5059, 0.9257, 0.642], ["C", "2i", 0.1603, 0.7199, 0.8872], ["C", "2i", 0.1685, 0.6069, 0.3022], ["C", "2i", 0.1851, 0.6418, 0.0689], ["C", "2i", 0.2195, 0.6133, 0.9306], ["C", "2i", 0.2152, 0.5373, 0.3932], ["C", "2i", 0.2245, 0.5698, 0.1685], ["C", "2i", 0.3243, 0.4603, 0.1316], ["C", "2i", 0.3704, 0.3965, 0.2277], ["O", "2i", -0.0018, 0.728, 0.5912], ["O", "2i", 0.0109, 0.0301, 0.2029], ["O", "2i", 0.0468, 0.1264, 0.5974], ["O", "2i", 0.2537, 0.96, 0.6198], ["O", "2i", 0.2586, 0.0882, 0.4101], ["O", "2i", 0.2613, 0.1009, 0.0154], ["O", "2i", 0.3173, 0.2371, 0.821], ["O", "2i", 0.3336, 0.3546, 0.6074], ["O", "2i", 0.4249, 0.7513, 0.6255], ["O", "2i", 0.4508, 0.9953, 0.1832], ["O", "2i", 0.4808, 0.8736, 0.4043], ["N", "2i", 0.0929, 0.8082, 0.9904], ["N", "2i", 0.1074, 0.7587, 0.0989], ["N", "2i", 0.3162, 0.4365, 0.355], ["H", "2i", 0.0697, 0.8143, 0.1907], ["H", "2i", 0.09, 0.6897, 0.3372], ["H", "2i", 0.1617, 0.7362, 0.7867], ["H", "2i", 0.1759, 0.5604, 0.4972], ["H", "2i", 0.2759, 0.5257, 0.8692], ["H", "2i", 0.3039, 0.1364, 0.9398], ["H", "2i", 0.351, 0.0564, 0.0497], ["H", "2i", 0.3497, 0.3884, 0.4269], ["H", "2i", 0.3658, 0.4237, 0.0285], ["H", "2i", 0.4507, 0.3144, 0.2078]], "relaxed_in": "r²SCAN+rVV10", "starting_structure": "a measured one from the Crystallography Open Database"}, "values": {"filled_shells": {"Co 3d": {"electrons_per_atom": 7.2, "centre_eV": -1.92, "lower_mark_eV": -5.3, "upper_mark_eV": -0.1}, "Mo 4d": {"electrons_per_atom": 3.4, "centre_eV": -5.46, "lower_mark_eV": -7.1, "upper_mark_eV": -3.9}, "C 2p": {"electrons_per_atom": 2.6, "centre_eV": -5.58, "lower_mark_eV": -9.5, "upper_mark_eV": -1.9}, "O 2p": {"electrons_per_atom": 4.8, "centre_eV": -3.94, "lower_mark_eV": -6.7, "upper_mark_eV": -2.2}, "N 2p": {"electrons_per_atom": 3.2, "centre_eV": -6.42, "lower_mark_eV": -10.8, "upper_mark_eV": -1.9}, "H 1s": {"electrons_per_atom": 0.5, "centre_eV": -7.4, "lower_mark_eV": -10.7, "upper_mark_eV": -4.7}}, "shares_within_0.3_eV_of_the_valence_band_top_percent": {"Co 3d": 85, "O 2p": 7, "Mo 4d": 4, "C 2p": 2, "N 2p": 1, "the rest": 1}, "shares_within_0.3_eV_of_the_conduction_band_bottom_percent": {"Mo 4d": 54, "O 2p": 27, "Co 3d": 11, "C 2p": 2, "N 2p": 1, "the rest": 4}, "shares_of_the_highest_filled_state_percent": {"Co 3d": 84, "O 2p": 10, "Mo 4d": 4, "N 2p": 1, "the rest": 1}, "shares_of_the_lowest_empty_state_percent": {"Mo 4d": 43, "Co 3d": 29, "O 2p": 17, "C 2p": 4, "N 2p": 2, "the rest": 4}, "other_spins_edge_below_the_valence_band_top_eV": 0.58, "other_spins_edge_above_the_conduction_band_bottom_eV": 0.11, "top_and_bottom_have_opposite_spins": false}, "ground_state": {"method": "r²SCAN+rVV10", "program": "our DFT code", "energy_above_hull_meV_per_atom": 151, "magnetic_order": "ferromagnetic", "kind_of_order_is_decided_in_this_method": false}, "notes_on_the_results": {"notes": ["What a shell has below the lowest energy that is counted, as in the 2s bands of N, O and F, is left out, so its count can be short. That limit may run through a band here, so the marks and centres of N 2p and H 1s may depend on it.", "The remaining notes are on the crystal's structure and ground state.", "The magnetic order is undecided, since the lowest states are too close to rank with confidence. The spins lie 7.6 Å or more apart and hardly couple, so they would be paramagnetic at all but the lowest temperatures.", "The gap depends on the order: in r²SCAN+rVV10 and on the same k-points, another state, with opposed spins and no net moment, has a gap that is 0.06 eV wider."]}, "run_times": {"this_property": ["Our DFT code, r²SCAN+rVV10 single point with density of states (71 atoms, 36 k-points, 288-point k-mesh for the density of states, spin-polarised): 11 min on 16 vCPUs (AMD EPYC)."]}}